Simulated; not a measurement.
{"formula": "Sr2Bi2O5", "space_group": "Pnma", "property": "a calculation that gave no result", "of": {"calculation": "a search for hops corrected by DFT", "settings": {"ion": "Sr", "by": "interstitial", "directions": 1}}, "method": {"name": "a search for hops corrected by DFT, for the crystal as relaxed in r²SCAN", "program": "UPET 0.3.1, and the DFT code"}, "caution": "The crystal's structure or ground state is in some doubt; see the notes after the results.", "structure": {"cell": {"a": 14.385, "b": 6.185, "c": 7.671}, "sites": [["Sr", "4c", 0.0533, 0.25, 0.1233], ["Sr", "4c", 0.0661, 0.25, 0.6267], ["Bi", "4c", 0.3089, 0.25, 0.369], ["Bi", "4c", 0.3161, 0.25, 0.8836], ["O", "4c", 0.258, 0.25, 0.6282], ["O", "8d", 0.0864, 0.5102, 0.3674], ["O", "8d", 0.0929, 0.511, 0.882]], "relaxed_in": "r²SCAN", "starting_structure": "a calculated one from the Materials Project"}, "ground_state": {"method": "r²SCAN", "program": "dft", "energy_above_hull_meV_per_atom": 0, "magnetic_order": "none"}, "notes_on_the_results": {"notes": ["No barrier is given for interstitial Sr, since one candidate hop was only screened, and not followed to its saddle, and the learned potential errs too much for this defect to be sure that this hop isn't the lowest. The search ran in the learned potential PET-MAD, in a supercell of 72 atoms that repeats every 9.9 Å, with the crystal's lattice held. The interstitial is made by adding Sr²⁺, against a uniform background charge. As the potential relaxes it in this supercell, without DFT, the interstitial can rest in several forms. Form A is at (0.05, 0.75, 0.10), with 7 O at 2.43 to 2.72 Å and 2 Bi at 3.04 to 3.09 Å. Form B, which is 0.64 eV higher, is at (0.46, 0.25, 0.14), with 6 O at 2.30 to 2.62 Å and 2 Bi at 3.07 to 3.10 Å. In r²SCAN, form A is the lowest, and form B is 0.66 eV higher. Energies are counted from the interstitial's lowest form, and the potential's values, in the same supercell, are in brackets. Those, and the lengths of the hops, come from structures that the potential relaxed and DFT didn't. The interstitial's hop calculated in r²SCAN is one from form A to form A, of 3.75 Å, with its saddle at 0.60 eV (0.61). The potential's own energies, on structures that it relaxed and DFT didn't, give 0.61 eV in this supercell. Taken as they stand, DFT's give a path along b at 0.60 eV. That figure fails a check, so it may be far off, and doesn't count as a value. The potential's own figures are also in doubt, since the top of a hop that may decide the barrier changes from 0.99 to 0.09 eV between supercells of 72 and 288 atoms. So large a fall of the potential's barrier probably isn't an effect of the cell's size. In 16 of 18 such falls that we tested, the saddle had slid off as it was relaxed again in the larger cell. Within one search, any second potential only recalculates the energies, with no atom moved, and its figures aren't given here.", "The remaining notes are on the crystal's structure and ground state.", "Learned potentials relaxed some other structures of this formula and put them higher, and DFT didn't calculate them, so one may still be lower.", "Without spin–orbit coupling, a wide gap in r²SCAN of an oxide of Bi is typically within about 10% of the measured edge of absorption."]}, "run_times": {"this_calculation": ["The learned potential PET-MAD, relaxations and nudged elastic bands for an interstitial's hops (73 atoms, at least 15 paths, minima and saddles relaxed again with 289 atoms): 45 min on 16 vCPUs (Intel Xeon).", "The learned potential PET-MAD, finite-difference Hessian to precondition DFT's steps, 3 runs (73 atoms): 78 to 81 s each on 4 vCPUs (AMD EPYC), summing to 4.0 min.", "r²SCAN single point, 6 runs (73 atoms, 1 k-point, charged cell): 35 to 40 s each on 4 vCPUs (AMD EPYC), summing to 3.9 min.", "Together these used 13 vCPU-hours."]}}